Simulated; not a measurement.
{"formula": "Zr2VAu", "space_group": "P4/mmm", "property": "magnetic ordering temperature, exchange couplings and magnons", "method": {"name": "r²SCAN linear response, with a classical Monte Carlo", "program": "The DFT code and UppASD 6.0.2"}, "notes": ["The spins are turned slightly, with all the electrons free to relax, and the energy is mapped on E = −Σ J e·e over pairs of unit vectors, so a positive J favours parallel spins.", "The Curie–Weiss temperature is much rougher than an ordering temperature, and can have the wrong sign where couplings compete.", "A coupling's neighbours are the number of such pairs that an atom of its first site has, on average.", "The values leave out spin–orbit coupling.", "The remaining notes are on the crystal's structure and ground state.", "r²SCAN can give a metal moments that are too large, or that the real one lacks, and can choose the wrong order."], "caution": "Some of these results are doubtful; see the notes after them.", "values": {"neel_temperature_K": 188, "mean_field_temperature_K": 236, "curie_weiss_temperature_K": 90, "model_keeps_the_order": true, "magnon_bandwidth_meV": 123, "fastest_magnon_speed_km_per_s": 19, "mean_spins_with_what_they_induce_μB": {"V": 1.77}, "chief_couplings": [{"pair": "V–V", "distance_Å": 3.42, "neighbours": 4, "spins": "parallel", "J_meV": 5.54}, {"pair": "V–V", "distance_Å": 4.84, "neighbours": 4, "spins": "parallel", "J_meV": 7.64}, {"pair": "V–V", "distance_Å": 6.63, "neighbours": 2, "spins": "opposed", "J_meV": -2.25}, {"pair": "V–V", "distance_Å": 6.84, "neighbours": 4, "spins": "parallel", "J_meV": -4.43}, {"pair": "V–V", "distance_Å": 7.46, "neighbours": 8, "spins": "opposed", "J_meV": -1.18}, {"pair": "V–V", "distance_Å": 7.65, "neighbours": 8, "spins": "parallel", "J_meV": 0.73}, {"pair": "V–V", "distance_Å": 13.26, "neighbours": 2, "spins": "parallel", "J_meV": -0.8}]}, "structure": {"cell": {"a": 3.419, "c": 6.631}, "sites": [["Zr", "2g", 0, 0, 0.2414], ["V", "1c", 0.5, 0.5, 0], ["Au", "1d", 0.5, 0.5, 0.5]], "relaxed_in": "r²SCAN", "starting_structure": "a calculated one from the Alexandria database"}, "ground_state": {"method": "r²SCAN", "program": "dft", "energy_above_hull_meV_per_atom": null, "magnetic_order": "antiferromagnetic"}, "notes_on_the_results": {"notes": ["In this calculation it is a metal. The moment on Zr (0.13 μB) counts as induced, and not as a spin. Induced moments are by Hirshfeld's partitioning.", "All of one atom's couplings add up to: V +61.1 meV. In such a sum each counts as positive where it favours this order. The model fades them out between 12 and 24 Å, and each sum is of the faded ones, though the chief couplings are given whole. In the model, parallel spins lie 19 meV per spin above this order, with the structure held.", "In the model this order is stable against every small turn, so no spiral, canting or other order lies lower.", "The magnons are from linear spin-wave theory without anisotropy. The higher magnons would be broadened by the electrons' spin flips.", "The response is on a k-mesh of 648 points, with a smearing of 0.1 eV.", "A metal's distant couplings converge slowly. In our test on 142 metals of up to 16 atoms, by the force theorem, a k-mesh 1.5 times as fine, with the couplings faded out by 36 Å, changed the mean-field temperature by a median 1%. It changed those stiffnesses and magnon speeds that we would give as values by a median 3%, and one in ten by over 14%, and it reversed the order's stability against small turns in 9 of the metals.", "The remaining notes are on the crystal's structure and ground state.", "The energy above the hull isn't given, since it didn't pass our checks."]}, "run_times": {"this_property": ["r²SCAN single point (8 atoms, 98 k-points, spin-polarised, light settings): 7 s on 4 vCPUs (Intel Xeon).", "r²SCAN single point with exchange couplings (8 atoms, 648 k-points, spin-polarised): 12 min on 8 vCPUs (Intel Xeon).", "UppASD, classical Heisenberg Monte Carlo temperature scan with the model's ground state and spin waves (2 spins and 746 couplings per cell, supercells of some thousands of spins): 5.9 min on 2 vCPUs (AMD EPYC).", "Together these used 1.8 vCPU-hours."]}}